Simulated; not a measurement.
{"formula": "GdPd", "space_group": "Cmcm", "property": "relaxed structure and ground state", "method": {"name": "RPBE", "program": "dft", "in_general": "The crystal is relaxed with density functional theory in a plane-wave PAW code, using RPBE, a GGA functional, with spin. DFT starts from a learned potential's guess (PET-MAD or PET-OMat) where that lies near the starting structure, and from the starting structure too where the guess goes far. A few collinear magnetic orders are tried wherever a moment survives, and the relaxation keeps the starting symmetry unless such an order lowers it. All this is at 0 K, for perfectly ordered crystals, without zero-point energy, spin–orbit coupling, a Hubbard U or long-range dispersion forces."}, "caution": "Some of these results are doubtful; see the notes after them.", "values": {"volume_Å3_per_atom": 24.08, "density_g_per_cm3": 9.09, "formation_energy_eV_per_atom": -0.862, "band_gap_eV": 0.0, "magnetic_order": "antiferromagnetic", "net_spin_moment_μB_per_formula_unit": 0.0, "largest_atomic_spin_moment_μB": 6.98}, "structure": {"cell": {"a": 3.852, "b": 10.861, "c": 4.604}, "sites": [["Gd", "4c", 0, 0.1371, 0.25], ["Pd", "4c", 0, 0.4141, 0.25]], "relaxed_in": "RPBE", "starting_structure": "a measured one from the Crystallography Open Database", "before_relaxation": {"space_group": "Cmcm", "cell": {"a": 3.736, "b": 10.55, "c": 4.548}, "sites": [["Gd", "4c", 0, 0.14, 0.25], ["Pd", "4c", 0, 0.415, 0.25]]}}, "measured": ["Measured at an unlisted temperature: a = 3.736 Å, b = 10.550 Å and c = 4.548 Å (Comptes Rendus Hebdomadaires des Seances de l'Academie des Sciences, Serie B 266, 1483, 1968; COD 1522695). The relaxed volume is 7.5% larger. In the measured cell, the relaxed fractional coordinates put every atom within 0.04 Å of its measured place."], "notes_on_the_results": {"notes": ["Relaxed GdPd: space group Cmcm, 4 atoms in the primitive cell, 24.08 Å³ per atom, 9.09 g/cm³", "Neighbours: Gd has 7 Pd (1 at 3.01, 4 at 3.05 and 2 at 3.09 Å) and 8 Gd (2 at 3.76, 2 at 3.85 and 4 at 3.88 Å). Pd has 2 Pd at 2.96 Å and 7 Gd (1 at 3.01, 4 at 3.05 and 2 at 3.09 Å).", "Formation energy: −0.862 eV per atom, from ferromagnetic hcp Gd (space group P6_3/mmc) and fcc Pd (space group Fm-3m, ferromagnetic in RPBE, unlike the real metal).", "Magnetism: undecided, since the lowest states are too close to rank with confidence. One has a net moment of 7.2 μB per formula unit, and the results here are for another, which is antiferromagnetic, with no net moment. Spins are opposed in all of the Gd–Gd pairs at 3.76 Å and in all at 3.85 Å. The spins form (110) layers 1.0 to 2.6 Å apart, two up and two down. The moments within atomic spheres, whose radii are about 0.4 of each atom's shortest bond and so grow with it, are Gd ±6.98 μB.", "This is the lowest state found from nine collinear starts. On the structure relaxed from parallel spins, rougher runs with fewer k-points give the states these energies in meV per Gd, by the share of Gd–Gd pairs that are opposed: this order (all at 3.77 Å, all at 3.84 Å, half at 3.88 Å and half at 5.76 Å), −5.1; half at 3.77 Å, all at 3.84 Å, half at 3.88 Å and half at 5.76 Å, −3.9; none at 3.77 Å, none at 3.84 Å, all at 3.88 Å and all at 5.76 Å, −1.4; all at 3.77 Å, none at 3.84 Å, all at 3.88 Å and none at 5.76 Å, −1.1; parallel, 0. With each relaxed and with the full k-points, this state lies 2.9 meV per Gd below parallel spins. The list leaves out further states, from −0.7 up.", "This order strains the crystal by up to 0.2%, which is averaged out in the structure above.", "Band gap (RPBE): none, so it is a metal. The density of states at the Fermi level, averaged over about 0.1 eV, is 0.82 per eV per atom."]}, "run_times": {"this_calculation": ["RPBE single point, 11 runs (spin-polarised): from 4 s (4 atoms, 120 k-points) to 14 s (8 atoms, 192 k-points, light settings) on 4 vCPUs (AMD EPYC), summing to 1.9 min.", "RPBE single point, 2 runs (8 atoms, spin-polarised): 6 s (192 k-points, light settings) and 18 s (1,080 k-points) on 16 vCPUs (AMD EPYC).", "RPBE relaxation (4 atoms, 420 k-points, spin-polarised, 6 steps): 13 s on 4 vCPUs (AMD EPYC).", "RPBE relaxation, 2 runs (spin-polarised): 28 s (4 atoms, 2,160 k-points, 6 steps) and 59 s (8 atoms, 1,080 k-points, 5 steps) on 16 vCPUs (AMD EPYC).", "RPBE single point with band energies (8 atoms, 1,080 k-points, bands at 335 k-points, spin-polarised): 26 s on 16 vCPUs (AMD EPYC).", "Together these used 45 vCPU-minutes."]}}